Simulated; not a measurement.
{"material": "amorphous Si₂N₂O", "defect": "Zr in place of Si", "method": "These results are calculated by density functional theory, in the hybrid HSE06 unless a key names another functional. The film is modelled by 6 periodic cells, with no surface, which were chosen from 32 for a low energy, a wide gap and few dangling bonds. First the learned potential PET-MAD-S 1.6 quenched 1 from the melt at about 60 K/ps, with springs to keep hot anions from pairing; learned NEP potentials quenched 5 from the melt at about 4 K/ps and a chosen density, with springs against gas molecules, and the learned PET-MAD-S 1.6 annealed those. r²SCAN then aged each by keeping whichever of over 100 local disturbances lowered it, and r²SCAN+rVV10 relaxed it to zero stress. Plain r²SCAN then relaxed its atoms once more. Each site is a random Si atom of a cell. The film only relaxes about the defect, and isn't melted or annealed with it, so an impurity that was there during growth may be bonded otherwise. Our plane-wave PAW DFT code relaxed each charge at fixed volume and spin, first in r²SCAN (500 eV) from distorted starts and from the neighbouring charges' structures, and then in HSE06 (450 eV) from the best of those, at the k-point (¼, ¼, ¼), with Γ too for the band edges. Spin–orbit coupling and zero-point motion are left out. Charged cells have Kumagai and Oba's correction, and vertical levels that of Gake et al., both in our own code, with the film's dielectric constants from perturbation theory in r²SCAN, at Γ in one to three of its cells.", "known_error": "In our tests, mostly on vacancies, H and main-group guests in oxides and nitrides, a site's thermodynamic level in HSE06 moved by 0.05 eV in VASP at the same structures (root mean square), by 0.2 in a cell four times as large, and by 0.2 with 60% more starts, which moved a mean of six sites by 0.1. Most hardly moved, and a few by 1 eV or more. Those starts moved HSE06's vertical levels by 0.4 eV, and formation energies in both HSE06 and r²SCAN by 0.2, apart from two sites in Si₃N₄. Where we compared them, HSE06's gaps of such cells lay from about 1.5 eV under measured ones (SiO₂ and AlN) to about 1 over (Nb₂O₅), so whether a level near an edge is in a real film's gap isn't settled.", "check_against_measurements": "We found no measured level of an identified defect in an amorphous nitride. In HSE06, eleven vertical levels in amorphous oxides were 0.9 eV from measured absorption, photoemission and detrapping energies (root mean square), which misses our bar of 0.6, though an absorption also has the attraction that these leave out. The error in a change was 1.2 eV, against 2.1 for predicting none. HSE06's thermodynamic levels in two silicate glasses failed against redox potentials in melts: under 80% of pairs were in order, and changes were worse than predicting none. A melt compensates each charge and these cells don't, and the errors follow the defect's charge, by about 1 eV for each unit.", "definitions": "A level is the Fermi level at which two relaxed charges are equal in energy, whatever barrier lies between them. A vertical level keeps the atoms of its first charge, and has no attraction between electron and hole. Each method's edges are its own highest filled and lowest empty levels of the same cell with nothing added. They can be tail states, and they and the film's own traps can lie on the miscoordinated atoms that a fast quench leaves. U is the level at which a charge gains an electron less that at which it loses one. It is given only at sites where every carrier is on or beside the defect, and the spin on the Zr changes in both steps with no bond between anions made or broken, so its mean needn't be the difference of the mean levels. A carrier counts as spread if under about half of it lies in a sphere of 15 atoms' volume. So small a cell can't hold a shallow, hydrogen-like state. A state with no unpaired electron is spin-restricted. Each method has its own state of each charge, which is the lowest that it found, except that one with a spread carrier has to be 0.7 eV lower to count, and one with a carrier trapped elsewhere 0.5 eV. Charges that weren't tried can be lower, as the film itself can trap further carriers. A bond is any contact within 0.45 Å of the covalent radii's sum that no third atom bridges at over 80°. Formation energies have the Fermi level at the method's own valence edge, and exchange atoms with ω-Zr and Si. They leave out what the glass itself gained, where undoing the defect shows a gain. If the Zr held all the change, its formal valence would be the charge plus 4. An atom's spin or share is that in its Voronoi cell.", "charges_tried": ["+1", "0", "−1"], "site": "2 of 6", "place_angstrom": [1.82, 3.86, 1.15], "bonds_of_the_Si_that_was_there_in_r2scan": "O at 1.63, O at 1.65, N at 1.70, N at 1.73 Å", "the_host_cells_atoms_by_number_of_bonds_in_r2scan": {"N": {"3": 44}, "O": {"2": 21, "3": 1}, "Si": {"4": 43, "5": 1}}, "structure_before_relaxing_made_from_the_r2scan_host": {"lattice_angstrom": [[11.263, -0.016, 0.034], [-0.017, 10.903, 0.056], [0.034, 0.056, 10.665]], "positions_angstrom": {"N1": [6.02, 0.72, 3.54], "N2": [8.65, 7.94, 7.77], "N3": [4.71, 7.51, 4.01], "N4": [7.74, 3.04, 8.18], "N5": [6.32, 3.41, 5.76], "N6": [2.37, 7.29, 5.45], "N7": [6.5, 10.7, 0.97], "N8": [9.62, 5.68, 1.91], "N9": [10.69, 3.6, 8.2], "N10": [6.73, 6.62, 5.93], "N11": [1.25, 10.53, 1.09], "N12": [2.36, 8.03, 0.31], "N13": [1.79, 3.39, 8.07], "N14": [4.74, 6.95, 9.86], "N15": [2.64, 7.97, 8.29], "N16": [6.69, 5.69, 8.48], "N17": [4.61, 8.49, 6.54], "N18": [7.08, 6.24, 0.83], "N19": [3.99, 10.61, 2.2], "N20": [11.16, 1.14, 9.6], "N21": [6.16, 3.87, 10.51], "N22": [10.05, 3.63, 3.53], "N23": [0.13, 8.1, 6.72], "N24": [7.45, 0.67, 6.04], "N25": [9.88, 1.01, 4.5], "N26": [3.45, 3.3, 0.99], "N27": [0.91, 2.76, 0.24], "N28": [10.05, 10.53, 7.37], "N29": [9.3, 9.41, 5.38], "N30": [0.41, 9.38, 9.29], "N31": [7.08, 8.58, 10.02], "N32": [9.05, 10.04, 9.87], "N33": [0.37, 3.45, 5.36], "N34": [3.88, 5.75, 7.33], "N35": [4.93, 4.99, 4.56], "N36": [2.87, 6.47, 2.73], "N37": [0.07, 6.18, 4.13], "N38": [4.34, 9.75, 10.13], "N39": [4.14, 2.52, 3.79], "N40": [4.3, 4.11, 8.98], "N41": [4.5, 10.82, 5.25], "N42": [9.05, 2.83, 6.14], "N43": [6.81, 9.15, 4.66], "N44": [0.33, 7.7, 1.61], "O45": [0.87, 5.58, 6.73], "O46": [2.13, 9.99, 6.81], "O47": [8.67, 4.71, 10.08], "O48": [5.34, 8.25, 1.4], "O49": [2.15, 9.01, 3.32], "O50": [10.62, 1.09, 1.84], "O51": [9.45, 7.24, 10.31], "O52": [1.65, 5.37, 0.57], "O53": [4.24, 11.06, 7.78], "O54": [6.55, 0.19, 8.98], "O55": [9.15, 7.69, 3.39], "O56": [7.66, 3.94, 2.01], "O57": [3.64, 3.22, 6.32], "O58": [5.13, 4.85, 2.14], "O59": [8.9, 5.35, 7.1], "O60": [8.79, 10.11, 2.89], "O61": [8.21, 1.54, 2.19], "O62": [2.38, 0.68, 3.57], "O63": [4.5, 1.57, 9.88], "O64": [5.68, 2.27, 1.63], "O65": [7.86, 5.13, 4.17], "O66": [1.39, 3.97, 2.74], "Si67": [9.17, 3.78, 7.54], "Si68": [4.98, 9.83, 1.1], "Si69": [5.76, 7.96, 5.31], "Si70": [3.78, 10.08, 6.59], "Si71": [7.27, 4.25, 9.29], "Si72": [7.35, 10.28, 10.2], "Si73": [10.47, 6.95, 2.75], "Si74": [2.31, 10.43, 2.49], "Si75": [4.16, 0.69, 3.67], "Si76": [7.44, 2.35, 6.53], "Si77": [3.55, 8.22, 9.74], "Si78": [7.74, 6.49, 7.34], "Si79": [1.84, 6.79, 1.35], "Si80": [8.65, 8.37, 9.45], "Si81": [8.77, 5.95, 0.44], "Si82": [2.97, 7.76, 3.92], "Si83": [6.52, 4.7, 1.21], "Si84": [4.6, 3.12, 10.29], "Si85": [6.26, 10.78, 5.0], "Si86": [4.7, 3.4, 5.12], "Si87": [3.39, 7.29, 6.86], "Si88": [8.44, 8.99, 4.02], "Si89": [8.8, 4.58, 2.96], "Si90": [10.44, 10.63, 9.03], "Si91": [3.3, 4.08, 7.65], "Si92": [0.54, 2.77, 9.19], "Si93": [6.69, 1.04, 2.08], "Si94": [9.17, 0.13, 5.87], "Si95": [4.92, 0.19, 9.16], "Si96": [4.42, 5.98, 3.3], "Si97": [4.96, 5.7, 8.7], "Si98": [6.57, 5.06, 5.15], "Si99": [0.39, 1.11, 0.57], "Si100": [9.43, 0.71, 2.86], "Si101": [6.05, 7.44, 0.16], "Si102": [0.29, 4.42, 3.88], "Si103": [0.62, 4.0, 6.96], "Si104": [0.92, 8.96, 0.34], "Si105": [0.73, 6.83, 5.68], "Si106": [1.29, 8.92, 7.8], "Si107": [9.85, 8.82, 6.84], "Si108": [4.48, 3.11, 2.29], "Si109": [10.15, 2.64, 4.91], "Zr110": [1.82, 3.86, 1.15]}}, "gap_in_hse06_ev": 4.63, "gap_in_r2scan_ev": 3.67, "levels": [{"charges": "+1/0", "above_valence_edge_in_hse06_ev": 0.31, "below_conduction_edge_in_hse06_ev": 4.32, "above_valence_edge_in_r2scan_ev": -0.16, "notes_on_hse06": ["Here a carrier lies mainly on the film's atoms beyond the defect's first neighbours at charge +1, in a trap that the film has anyway or that the defect made."]}, {"charges": "0/−1", "above_valence_edge_in_hse06_ev": 3.94, "below_conduction_edge_in_hse06_ev": 0.69, "above_valence_edge_in_r2scan_ev": 3.16, "notes_on_hse06": ["Here a carrier lies mainly on the film's atoms beyond the defect's first neighbours at charge −1, in a trap that the film has anyway or that the defect made."]}], "states_in_hse06": [{"charge": "+1", "unpaired_electrons": 1, "carriers": "some trapped elsewhere in the film", "lowest_of_the_charges_tried_at_fermi_levels": "below 0.31 eV", "formation_energy_in_r2scan_ev": 0.38, "correction_included_in_hse06_ev": 0.47, "bonds_of_the_added_Zr": "O at 1.91, O at 1.93, N at 1.99, N at 2.04 Å", "atoms_with_most_spin": [{"atom": "N1", "spin": 0.77, "from_the_added_atom_angstrom": 6.1, "bonds": "Si at 1.66, Si at 1.67 Å"}, {"atom": "N43", "spin": 0.1, "from_the_added_atom_angstrom": 7.8, "bonds": "Si at 1.74, Si at 1.74, Si at 1.78 Å"}], "other_minima": [{"uncorrected_energy_over_this_in_hse06_ev": 0.05, "unpaired_electrons": 1}], "unpaired_electrons_tried_in_either_method": [1], "starts": {"HSE06": 3, "r²SCAN": 9}, "largest_force_ev_per_angstrom": 0.039, "relaxed_positions_of_atoms_that_moved_over_0.15_angstrom": {"N1": [6.45, 0.45, 3.51], "N12": [2.4, 8.18, 0.34], "N19": [4.0, 11.01, 2.17], "N26": [3.71, 2.98, 1.0], "N33": [0.23, 3.52, 5.5], "N35": [5.0, 4.84, 4.32], "N39": [4.2, 2.22, 3.78], "O49": [2.45, 9.03, 3.16], "O50": [10.84, 1.08, 1.97], "O52": [1.65, 5.64, 0.42], "O56": [7.55, 4.02, 2.13], "O58": [5.03, 5.33, 1.81], "O61": [8.47, 1.57, 2.05], "O62": [2.14, 0.51, 3.66], "O63": [4.72, 1.58, 9.77], "O64": [5.97, 2.12, 1.73], "O66": [1.4, 4.05, 3.15], "Si75": [3.75, 0.61, 3.99], "Si93": [7.01, 0.93, 2.02], "Si100": [9.58, 0.72, 2.89], "Si102": [0.18, 4.51, 4.08], "Si108": [4.44, 1.99, 2.1], "Zr110": [1.96, 3.97, 1.31]}}, {"charge": "0", "unpaired_electrons": 0, "lowest_of_the_charges_tried_at_fermi_levels": "above 0.31 eV and below 3.94 eV", "formation_energy_in_r2scan_ev": 0.22, "bonds_of_the_added_Zr": "O at 1.91, O at 1.94, N at 1.97, N at 2.01 Å", "unpaired_electrons_tried_in_either_method": [0], "starts": {"HSE06": 1, "r²SCAN": 10}, "largest_force_ev_per_angstrom": 0.01, "relaxed_positions_of_atoms_that_moved_over_0.15_angstrom": {"N26": [3.64, 3.22, 0.94], "N33": [0.24, 3.52, 5.53], "N37": [-0.03, 6.3, 4.23], "O52": [1.57, 5.64, 0.45], "O64": [5.87, 2.29, 1.65], "O66": [1.43, 4.15, 3.22], "Si79": [1.84, 6.95, 1.36], "Si102": [0.19, 4.55, 4.13], "Si103": [0.57, 4.1, 7.08], "Si108": [4.63, 3.07, 2.26], "Zr110": [1.81, 3.96, 1.33]}}, {"charge": "−1", "unpaired_electrons": 1, "carriers": "some trapped elsewhere in the film", "lowest_of_the_charges_tried_at_fermi_levels": "above 3.94 eV", "formation_energy_in_r2scan_ev": 3.38, "correction_included_in_hse06_ev": 0.09, "bonds_of_the_added_Zr": "O at 1.93, O at 1.93, N at 2.02, N at 2.05 Å", "atoms_with_most_spin": [{"atom": "Si108", "spin": 0.39, "from_the_added_atom_angstrom": 2.8, "bonds": "O at 1.65, N at 1.68, N at 1.69 Å"}, {"atom": "N26", "spin": 0.1, "from_the_added_atom_angstrom": 2.1, "bonds": "Si at 1.68, Si at 1.69, Zr at 2.05 Å"}], "other_minima": [{"uncorrected_energy_over_this_in_hse06_ev": 0.58, "unpaired_electrons": 1, "carriers": "on or beside the defect"}], "unpaired_electrons_tried_in_either_method": [1], "starts": {"HSE06": 3, "r²SCAN": 11}, "largest_force_ev_per_angstrom": 0.045, "relaxed_positions_of_atoms_that_moved_over_0.15_angstrom": {"N7": [6.51, 10.93, 0.94], "N12": [2.42, 8.23, 0.34], "N21": [6.28, 3.76, 10.51], "N26": [3.71, 2.94, 0.96], "N33": [0.27, 3.52, 5.52], "N35": [4.94, 4.84, 4.42], "N37": [-0.02, 6.31, 4.23], "N39": [4.08, 2.34, 3.92], "N40": [4.27, 4.19, 9.11], "N41": [4.49, 10.66, 5.2], "O48": [5.44, 8.36, 1.42], "O52": [1.69, 5.66, 0.38], "O53": [4.37, 10.96, 7.7], "O54": [6.69, 0.13, 8.91], "O56": [7.92, 4.03, 1.77], "O58": [5.22, 5.26, 1.91], "O61": [8.23, 1.64, 2.4], "O63": [4.69, 1.61, 9.59], "O64": [5.95, 2.71, 2.1], "O65": [7.77, 5.11, 4.02], "O66": [1.37, 4.12, 3.15], "Si79": [1.86, 6.96, 1.32], "Si84": [4.74, 3.06, 10.26], "Si93": [6.71, 1.21, 2.16], "Si95": [5.06, 0.16, 9.06], "Si102": [0.19, 4.55, 4.11], "Si108": [4.41, 3.14, 2.48], "Zr110": [2.0, 4.01, 1.33]}}]}